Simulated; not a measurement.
{"formula": "HoCr6Ge6", "space_group": "Amm2", "property": "shifts of the vibrations at Γ with pressure", "method": {"name": "harmonic modes at Γ, from force constants by displacements in r²SCAN, in cells with 2% less and more volume, with the shape and atoms relaxed, in the same magnetic order", "program": "Our DFT code, with our own scripts for the modes and their slopes", "known_error": "In our only test on a metal, Sb, the slope was nearly twice the measured one, while in 14 insulators without moments, half of 62 measured slopes, all under 10 cm⁻¹ per GPa, were met within 0.4."}, "notes": ["A Grüneisen parameter is −d ln ν/d ln V, and a slope is that times the frequency over the bulk modulus, both at zero pressure and 0 K.", "In our tests, two codes' Grüneisen parameters differed by up to 0.15 for lines above 170 cm⁻¹, and mostly by up to 0.4 for those from 90 to 150, and none under 90 was compared. For a line near 90 cm⁻¹ that pressure softens fast, they were −5.9 and −4.4.", "In our tests on 20 non-magnetic metals in r²SCAN, 1.5 times the k-points along each axis changed the highest line's Grüneisen parameter by 3% or less in 18, and by 10 and 14% in the other two.", "The k-points can move a metal's low modes far: in our tests a denser mesh raised one by half in one metal, and made a large imaginary one real in another.", "Our tests of these vibrations against measurement had no crystal with a partly filled 4f shell in the core.", "The remaining notes are on the crystal's structure and ground state.", "Ho is calculated as trivalent, with its 4f electrons held in the core, so their moment and levels are left out. Its PAW file is pslibrary's, regenerated with an added f projector that was set by agreement with VASP.", "r²SCAN puts the magnetic metals Cr, Fe and Co too low in energy beside many of their compounds, so one that has been made can seem unstable, most of all where that element is among its competing phases.", "r²SCAN can give a metal moments that are too large, or that the real one lacks, and can choose the wrong order.", "r²SCAN's large moments on Cr made several metals' volumes over 5% too large in our tests."], "caution": "Some of these results are doubtful; see the notes after them.", "structure": {"cell": {"a": 8.276, "b": 9.348, "c": 5.276}, "sites": [["Ho", "2a", 0, 0, 0], ["Cr", "4c", 0.2527, 0, 0.4789], ["Cr", "8f", 0.2505, 0.2437, 0.2613], ["Ge", "4c", 0.3466, 0, 0.9792], ["Ge", "4d", 0, 0.1619, 0.5073], ["Ge", "4e", 0.5, 0.1646, 0.5137]], "relaxed_in": "r²SCAN", "starting_structure": "a calculated one from the Materials Project"}, "values": {"highest_mode_slope_cm-1_per_GPa": 5.4, "highest_mode_gruneisen_parameter": 1.31, "least_gruneisen_parameter_of_modes_from_50_cm-1": 1.01, "modes": [{"frequency_cm-1": 80, "symmetry": "A1", "allowed_in": "Raman and infrared", "gruneisen_parameter": 4.6, "slope_cm-1_per_GPa": 4.6, "kinetic_energy_and_motion": "Ge 70%, Cr 29%"}, {"frequency_cm-1": 88, "symmetry": "B2", "allowed_in": "Raman and infrared", "gruneisen_parameter": 1.8, "slope_cm-1_per_GPa": 2.0, "kinetic_energy_and_motion": "Ho 62%, Ge 32%"}, {"frequency_cm-1": 93, "symmetry": "B1", "allowed_in": "Raman and infrared", "gruneisen_parameter": 1.9, "slope_cm-1_per_GPa": 2.1, "kinetic_energy_and_motion": "Ho 46%, Ge 36%, Cr 17%"}, {"frequency_cm-1": 97, "symmetry": "A1", "allowed_in": "Raman and infrared", "gruneisen_parameter": 1.4, "slope_cm-1_per_GPa": 1.7, "kinetic_energy_and_motion": "Ho 50%, Ge 47%"}, {"frequency_cm-1": 104, "symmetry": "B2", "allowed_in": "Raman and infrared", "gruneisen_parameter": 2.5, "slope_cm-1_per_GPa": 3.3, "kinetic_energy_and_motion": "Ge 80%, Cr 19%"}, {"frequency_cm-1": 110, "symmetry": "A2", "allowed_in": "Raman", "gruneisen_parameter": 1.1, "slope_cm-1_per_GPa": 1.5, "kinetic_energy_and_motion": "Ge 66%, Cr 34%"}, {"frequency_cm-1": 115, "symmetry": "B1", "allowed_in": "Raman and infrared", "gruneisen_parameter": 1.6, "slope_cm-1_per_GPa": 2.3, "kinetic_energy_and_motion": "Ge 69%, Cr 30%"}, {"frequency_cm-1": 122, "symmetry": "B2", "allowed_in": "Raman and infrared", "gruneisen_parameter": 1.3, "slope_cm-1_per_GPa": 2.0, "kinetic_energy_and_motion": "Ge 82%, Cr 17%"}, {"frequency_cm-1": 128, "symmetry": "A1", "allowed_in": "Raman and infrared", "gruneisen_parameter": 1.9, "slope_cm-1_per_GPa": 3.0, "kinetic_energy_and_motion": "Ge 90%"}, {"frequency_cm-1": 137, "symmetry": "B2", "allowed_in": "Raman and infrared", "gruneisen_parameter": 2.1, "slope_cm-1_per_GPa": 3.7, "kinetic_energy_and_motion": "Ge 86%"}, {"frequency_cm-1": 152, "symmetry": "B2", "allowed_in": "Raman and infrared", "gruneisen_parameter": 2.4, "slope_cm-1_per_GPa": 4.4, "kinetic_energy_and_motion": "Ge 75%, Cr 19%"}, {"frequency_cm-1": 153, "symmetry": "A1", "allowed_in": "Raman and infrared", "gruneisen_parameter": 2.1, "slope_cm-1_per_GPa": 4.0, "kinetic_energy_and_motion": "Ge 97%"}, {"frequency_cm-1": 163, "symmetry": "A1", "allowed_in": "Raman and infrared", "gruneisen_parameter": 2.0, "slope_cm-1_per_GPa": 4.2, "kinetic_energy_and_motion": "Ge 55%, Ho 25%, Cr 20%"}, {"frequency_cm-1": 164, "symmetry": "A2", "allowed_in": "Raman", "gruneisen_parameter": 2.5, "slope_cm-1_per_GPa": 5.1, "kinetic_energy_and_motion": "Cr 67%, Ge 33%; stretches Cr–Ge"}, {"frequency_cm-1": 165, "symmetry": "B1", "allowed_in": "Raman and infrared", "gruneisen_parameter": 2.4, "slope_cm-1_per_GPa": 5.0, "kinetic_energy_and_motion": "Cr 72%, Ge 23%; stretches Cr–Ge"}, {"frequency_cm-1": 174, "symmetry": "A2", "allowed_in": "Raman", "gruneisen_parameter": 1.01, "slope_cm-1_per_GPa": 2.2, "kinetic_energy_and_motion": "Ge 63%, Cr 37%"}, {"frequency_cm-1": 175, "symmetry": "A1", "allowed_in": "Raman and infrared", "gruneisen_parameter": 2.9, "slope_cm-1_per_GPa": 6.3, "kinetic_energy_and_motion": "Cr 93%"}, {"frequency_cm-1": 175, "symmetry": "B2", "allowed_in": "Raman and infrared", "gruneisen_parameter": 1.84, "slope_cm-1_per_GPa": 4.0, "kinetic_energy_and_motion": "Ge 57%, Cr 43%; stretches Cr–Ge"}, {"frequency_cm-1": 177, "symmetry": "B1", "allowed_in": "Raman and infrared", "gruneisen_parameter": 2.36, "slope_cm-1_per_GPa": 5.2, "kinetic_energy_and_motion": "Cr 85%; stretches Cr–Ge"}, {"frequency_cm-1": 182, "symmetry": "B1", "allowed_in": "Raman and infrared", "gruneisen_parameter": 1.27, "slope_cm-1_per_GPa": 2.9, "kinetic_energy_and_motion": "Ge 59%, Ho 27%"}, {"frequency_cm-1": 187, "symmetry": "A1", "allowed_in": "Raman and infrared", "gruneisen_parameter": 1.79, "slope_cm-1_per_GPa": 4.2, "kinetic_energy_and_motion": "Ge 51%, Cr 46%; stretches Cr–Ge"}, {"frequency_cm-1": 198, "symmetry": "B1", "allowed_in": "Raman and infrared", "gruneisen_parameter": 1.35, "slope_cm-1_per_GPa": 3.3, "kinetic_energy_and_motion": "Ge 83%, Cr 16%; stretches Cr–Ge"}, {"frequency_cm-1": 215, "symmetry": "A2", "allowed_in": "Raman", "gruneisen_parameter": 1.51, "slope_cm-1_per_GPa": 4.0, "kinetic_energy_and_motion": "Cr 92%"}, {"frequency_cm-1": 224, "symmetry": "B1", "allowed_in": "Raman and infrared", "gruneisen_parameter": 1.91, "slope_cm-1_per_GPa": 5.3, "kinetic_energy_and_motion": "Cr 100%; stretches Cr–Ge"}, {"frequency_cm-1": 225, "symmetry": "A2", "allowed_in": "Raman", "gruneisen_parameter": 1.8, "slope_cm-1_per_GPa": 5.0, "kinetic_energy_and_motion": "Ge 57%, Cr 43%; stretches Cr–Ge"}, {"frequency_cm-1": 225, "symmetry": "B2", "allowed_in": "Raman and infrared", "gruneisen_parameter": 1.48, "slope_cm-1_per_GPa": 4.2, "kinetic_energy_and_motion": "Cr 83%, Ge 17%; stretches Cr–Ge"}, {"frequency_cm-1": 232, "symmetry": "A1", "allowed_in": "Raman and infrared", "gruneisen_parameter": 1.3, "slope_cm-1_per_GPa": 3.8, "kinetic_energy_and_motion": "Cr 64%, Ge 36%"}, {"frequency_cm-1": 240, "symmetry": "A2", "allowed_in": "Raman", "gruneisen_parameter": 1.34, "slope_cm-1_per_GPa": 4.0, "kinetic_energy_and_motion": "Cr 58%, Ge 42%; stretches Cr–Ge"}, {"frequency_cm-1": 249, "symmetry": "A1", "allowed_in": "Raman and infrared", "gruneisen_parameter": 1.06, "slope_cm-1_per_GPa": 3.3, "kinetic_energy_and_motion": "Ge 62%, Cr 38%"}, {"frequency_cm-1": 253, "symmetry": "B1", "allowed_in": "Raman and infrared", "gruneisen_parameter": 1.49, "slope_cm-1_per_GPa": 4.7, "kinetic_energy_and_motion": "Cr 83%, Ge 17%"}, {"frequency_cm-1": 263, "symmetry": "A1", "allowed_in": "Raman and infrared", "gruneisen_parameter": 1.78, "slope_cm-1_per_GPa": 5.8, "kinetic_energy_and_motion": "Cr 78%, Ge 22%; stretches Cr–Ge"}, {"frequency_cm-1": 266, "symmetry": "B2", "allowed_in": "Raman and infrared", "gruneisen_parameter": 1.81, "slope_cm-1_per_GPa": 6.0, "kinetic_energy_and_motion": "Cr 77%, Ge 23%; stretches Cr–Ge"}, {"frequency_cm-1": 269, "symmetry": "A1", "allowed_in": "Raman and infrared", "gruneisen_parameter": 1.74, "slope_cm-1_per_GPa": 5.8, "kinetic_energy_and_motion": "Cr 84%, Ge 16%; stretches Cr–Ge"}, {"frequency_cm-1": 293, "symmetry": "B2", "allowed_in": "Raman and infrared", "gruneisen_parameter": 1.3, "slope_cm-1_per_GPa": 4.7, "kinetic_energy_and_motion": "Cr 100%"}, {"frequency_cm-1": 295, "symmetry": "B1", "allowed_in": "Raman and infrared", "gruneisen_parameter": 1.37, "slope_cm-1_per_GPa": 5.0, "kinetic_energy_and_motion": "Ge 50%, Cr 50%; stretches Cr–Ge"}, {"frequency_cm-1": 328, "symmetry": "A2", "allowed_in": "Raman", "gruneisen_parameter": 1.31, "slope_cm-1_per_GPa": 5.4, "kinetic_energy_and_motion": "Cr 69%, Ge 31%; stretches Cr–Ge"}], "bulk_modulus_GPa": 80, "percent_change_of_axes_for_1_percent_of_volume": {"a": 0.16, "b": 0.43, "c": 0.42}}, "ground_state": {"method": "r²SCAN", "program": "our DFT code", "energy_above_hull_meV_per_atom": 9, "magnetic_order_without_4f_moments": "antiferromagnetic"}, "notes_on_the_results": {"notes": ["If it's really a metal, free electrons largely hide the infrared lines.", "A separate calculation of its harmonic spectrum, by frozen waves, found no imaginary mode at its own wavevectors.", "The remaining notes are on the crystal's structure and ground state.", "The crystal's relaxation began in space group P6/mmm with 13 atoms in the primitive cell, and didn't keep that symmetry.", "A non-collinear magnetic order, of which none was calculated, is likely to be lower."]}, "run_times": {"this_property": ["Our DFT code, r²SCAN relaxation in a fixed cell, 8 runs (26 atoms, 224 k-points, spin-polarised): from 74 s (1 step) to 3.0 min (5 steps) on 16 vCPUs (AMD EPYC), summing to 17 min.", "Our DFT code, r²SCAN finite-difference Γ-point phonons with their ground state, 3 runs (26 atoms, 224 k-points, spin-polarised): 4.4 to 5.9 h each on 16 vCPUs (Intel Xeon), summing to 15 h.", "Together these used 243 vCPU-hours."]}}